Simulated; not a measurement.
{"formula": "Be3Mn4Si3O12S", "space_group": "P-43n", "property": "dielectric response", "method": {"name": "r²SCAN+U (U = 1.7 eV on Mn) finite displacements for the vibrations and the Born charges, by forces and Berry phases, and HSE06 perturbation theory for the electronic permittivity, at 0 K, in its magnetic order and averaged over that order's domains", "program": "dft", "known_error": "In our tests of this method on magnetic insulators in which HSE06 gave a value, most of them with a U, the electronic permittivity was typically 5% from the measured one (12 crystals, whose mean errors reached 10%), and the static one typically 7% (15, many measured at room temperature, whose mean errors reached 21%)."}, "notes": ["Perturbation theory here doesn't take r²SCAN with spin, so the electronic permittivity is HSE06's, on the same structure.", "The indices and the reflectance, at normal incidence, hold well below the gap and above the vibrations, and the polarisability is by Clausius and Mossotti's relation.", "Tensors have x along a and y in the plane of a and b, and a Born tensor is that of the atom at its site's listed position, with a row for each direction of the field.", "The listed frequencies are harmonic, at Γ and transverse, with each degenerate set given once. Stability away from Γ wasn't calculated.", "The static permittivity is for a cell that keeps its shape, so it leaves out any part from a piezoelectric strain.", "The remaining notes are on the crystal's structure and ground state.", "In our tests on oxides, the gap in r²SCAN with a U missed measured ones by 0.5 eV on average, and was about as often too wide as too narrow.", "r²SCAN+U can choose the wrong magnetic order, or give one to a crystal that really has none."], "structure": {"cell": {"a": 8.296}, "sites": [["Be", "6c", 0.25, 0.5, 0], ["Mn", "8e", 0.171, 0.171, 0.171], ["Si", "6d", 0.25, 0, 0.5], ["O", "24i", 0.0828, 0.3589, 0.6414], ["S", "2a", 0, 0, 0]], "relaxed_in": "r²SCAN+U (U = 1.7 eV on Mn)", "starting_structure": "a calculated one from the Materials Project"}, "values": {"static_permittivity": 6.62, "electronic_permittivity": 2.97, "ionic_permittivity": 3.64, "refractive_index": 1.72, "principal_refractive_indices": [1.725, 1.725, 1.725], "birefringence": 0.0, "reflectance_below_the_gap": 0.071, "electronic_polarisability_Å3_per_formula_unit": 27.0, "static_permittivity_tensor": [[6.62, 0, 0], [0, 6.62, 0], [0, 0, 6.62]], "electronic_permittivity_tensor": [[2.97, 0, 0], [0, 2.97, 0], [0, 0, 2.97]], "born_charges_e": [{"site": "Be", "mean": 1.94, "tensor": [[1.99, 0, 0], [0, 1.92, -0.03], [0, 0.03, 1.92]]}, {"site": "Mn", "mean": 2.14, "tensor": [[2.14, 0.03, 0.11], [0.11, 2.14, 0.03], [0.03, 0.11, 2.14]]}, {"site": "Si", "mean": 3.12, "tensor": [[3.03, 0, 0], [0, 3.17, 0.28], [0, -0.28, 3.17]]}, {"site": "O", "mean": -1.85, "tensor": [[-2.07, 0.21, 0.07], [0.07, -1.79, -0.55], [0.09, -0.54, -1.7]]}, {"site": "S", "mean": -1.48}], "infrared_active_frequencies_cm-1": [131, 139, 155, 160, 238, 280, 332, 361, 420, 516, 526, 561, 716, 752, 778, 913, 924, 946], "permittivity_that_each_adds": [0.33, 0.32, 0.6, 0.0, 0.26, 0.46, 0.03, 0.02, 0.04, 0.21, 0.39, 0.0, 0.29, 0.08, 0.1, 0.32, 0.11, 0.08], "other_optical_frequencies_cm-1": [94, 117, 132, 160, 178, 195, 211, 216, 219, 249, 251, 272, 282, 308, 314, 340, 367, 387, 444, 452, 512, 535, 578, 604, 607, 617, 682, 732, 752, 769, 897, 920, 921, 938, 958, 981, 1017], "highest_polar_longitudinal_frequency_cm-1": 1025}, "measured": ["Measured: refractive index 1.739 (helvite, at 589 nm)."], "ground_state": {"method": "r²SCAN+U", "program": "dft", "energy_above_hull_meV_per_atom": 0, "magnetic_order": "antiferromagnetic"}, "notes_on_the_results": {"notes": ["Of the 3.64 that the ions add to the mean permittivity, 0.60 comes from the vibration at 155 cm⁻¹ (kinetic energy 50% O and 33% Mn), 0.46 from that at 280 cm⁻¹ (71% S and 23% Mn) and 0.39 from that at 526 cm⁻¹ (70% O, 15% Be and 12% Si). The lowest vibration that adds 0.1 or more is at 131 cm⁻¹ (66% Mn, 20% O and 12% S), and adds 0.33. The polar vibrations' mean frequency, weighted by what each adds and taken over inverse squares, is 220 cm⁻¹.", "The lowest optical vibration's kinetic energy is 67% Mn, 19% S and 10% O, and the highest one's 60% O and 37% Si.", "For comparison, the crystal was relaxed again and calculated wholly in PBEsol, with a U of 3.9 eV on Mn. Its volume there is the same. Its gap on the k-mesh is then 3.56 eV. That gives a mean electronic permittivity of 3.23 and a static one of 6.85, with the lowest vibration at 92 cm⁻¹. That relaxation, and any run in PBEsol with phonons or Berry phases, count in this record's times, but not in its values."]}, "run_times": {"this_property": ["r²SCAN+U finite-difference Γ-point phonons with their ground state (46 atoms, 3×3×3 k-mesh, spin-polarised): 32 min on 16 vCPUs (AMD EPYC).", "r²SCAN+U single point with Berry-phase polarisation, 37 runs (46 atoms, 3×3×3 k-mesh, spin-polarised): 23 to 49 s each on 16 vCPUs (AMD EPYC), summing to 23 min.", "HSE06 single point (46 atoms, 4 k-points, spin-polarised): 27 s on 16 vCPUs (AMD EPYC).", "HSE06 DFPT permittivity and Born charges with their ground state (46 atoms, 4 k-points, further k-points of its own for the field's response, spin-polarised): 12 min on 32 vCPUs (AMD EPYC).", "PBEsol+U single point, 2 runs (46 atoms, spin-polarised): 26 s (3×3×3 k-mesh) and 55 s (5×5×5 k-mesh) on 16 vCPUs (AMD EPYC).", "PBEsol+U relaxation (46 atoms, 3×3×3 k-mesh, spin-polarised, 6 steps): 33 s on 16 vCPUs (AMD EPYC).", "PBEsol+U single point with band energies, 2 runs (46 atoms, 5×5×5 k-mesh, spin-polarised): 80 s (bands at 31 k-points) and 1.9 min (bands at 71 k-points) on 16 vCPUs (AMD EPYC).", "PBEsol+U DFPT Γ-point phonons, permittivity and Born charges with their ground state (46 atoms, 3×3×3 k-mesh, further k-points of its own for the field's response, spin-polarised): 8.4 min on 16 vCPUs (AMD EPYC).", "Together these used 25 vCPU-hours."]}}